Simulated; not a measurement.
{"formula": "Ba2LaRuO6", "space_group": "C2/m", "property": "band gap", "method": {"name": "HSE06, without phonons or spin–orbit coupling", "program": "dft", "known_error": "In our one test on a magnet of a 4d or 5d metal HSE06's gap was about 2 eV wider than the measured one, and in 44 magnetic insulators of 3d metals it missed by 0.7 eV on average."}, "notes": ["Whether the gap is direct is judged in the zone of the magnetic cell, which is twice as large as the crystal's primitive cell and folds its bands.", "The remaining notes are on the crystal's structure and ground state.", "r²SCAN can choose the wrong magnetic order, or give one to a crystal that really has none."], "caution": "The crystal's structure or ground state is in some doubt; see the notes after the results.", "values": {"band_gap_eV": 2.42, "gap_type": "indirect", "least_direct_gap_eV": 2.54}, "structure": {"cell": {"a": 10.446, "b": 6.028, "c": 6.097, "beta": 125.24}, "sites": [["Ba", "4i", 0.2477, 0, 0.7443], ["La", "2a", 0, 0, 0], ["Ru", "2d", 0, 0.5, 0.5], ["O", "4i", 0.2738, 0, 0.2219], ["O", "8j", 0.0278, 0.2709, 0.3029]], "relaxed_in": "r²SCAN", "starting_structure": "a measured one from the Crystallography Open Database"}, "ground_state": {"method": "r²SCAN", "program": "dft", "energy_above_hull_meV_per_atom": 0, "band_gap_eV": 1.16, "magnetic_order": "antiferromagnetic"}, "notes_on_the_results": {"notes": ["The remaining notes are on the crystal's structure and ground state.", "The crystal's relaxation began in space group P-1 with 10 atoms in the primitive cell, and ended within 0.03 Å of the higher symmetry of space group C2/m.", "The ground state leaves out spin–orbit coupling, which is strong on Ru, and can change or remove the moments, and with them the order and any gap."]}, "run_times": {"this_property": ["HSE06 single point with band energies (20 atoms, 24 k-points, bands at 3 k-points, spin-polarised): 5.6 min on 16 vCPUs (AMD EPYC)."]}}